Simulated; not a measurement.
{"formula": "Ba2InIrO6", "space_group": "Fm-3m", "property": "orbital make-up of the electronic states", "method": {"name": "r²SCAN, with Löwdin's projections of the states", "program": "our DFT code", "known_error": "In our tests on 61 crystals, our DFT code and VASP agreed within 0.05 eV on a centre and 1 point on a share nine times in ten, but another choice of orbitals often changes a share by 10 to 60% of itself, and typically moves a centre by 0.1 eV, or by 0.3 for an early metal's d and 0.7 for a metal's p."}, "notes": ["Our DFT code projects the states on free atoms' orbitals, made orthogonal by Löwdin's method, and our own script averages over energy, so counts and shares are approximate.", "A shell's centre is the mean energy of the middle 80% of its filled states, over all its element's atoms, and its marks are the means around their 10% and 90% points. Its count includes its share of the bonds, so a formally empty shell has one too.", "What a shell has below the lowest energy that is counted, as in the 2s bands of N, O and F, is left out, so its count can be short.", "Energies are from the Fermi level, and states are counted down to −12 eV, or −17 for Ba 5p and In 5s. A shell may have gaps between its marks, so its centre is a mean and needn't be a level. Weight in a distant band can pull a mark far out, and the centre too.", "Densities of states are of both spins, and are converged to about 5%, except beside narrow peaks and in dips. Those at the Fermi level are averaged over about 0.1 eV, so beside a steep edge they take in its tail.", "The rest of the states lies in shells that aren't named, such as most elements' outer s, or in no orbital, as between the atoms. Most metals' empty p shells aren't projected on, so their neighbours' counts and shares take in part of that weight.", "The empty d shell of Ba is projected on for the shares, and not for the counts.", "The d shell of Ba is wide enough to take in part of the neighbours' states, so its weight at the Fermi level can be too high.", "These states are calculated without spin–orbit coupling, which would split Ba 5p, In 5p and Ir 5d.", "The remaining notes are on the crystal's structure and ground state.", "Without a U, r²SCAN can turn an insulating oxide or halide with moments into a metal.", "The magnetic orders were compared without spin–orbit coupling, which is strong on Ir, and can change which is lowest.", "r²SCAN can give a metal moments that are too large, or that the real one lacks, and can choose the wrong order."], "caution": "The crystal's structure or ground state is in some doubt; see the notes after the results.", "values": {"filled_shells": {"Ba 5p": {"electrons_per_atom": 5.9, "centre_eV": -11.92, "lower_mark_eV": -12.2, "upper_mark_eV": -10.8}, "In 5s": {"electrons_per_atom": 0.5, "centre_eV": -7.59, "lower_mark_eV": -8.3, "upper_mark_eV": -4.9}, "In 5p": {"electrons_per_atom": 0.7, "centre_eV": -5.34, "lower_mark_eV": -8.0, "upper_mark_eV": -2.3}, "Ir 5d": {"electrons_per_atom": 6.3, "centre_eV": -4.62, "lower_mark_eV": -7.1, "upper_mark_eV": -0.5}, "O 2p": {"electrons_per_atom": 5.0, "centre_eV": -3.57, "lower_mark_eV": -6.6, "upper_mark_eV": -1.7}}, "states_at_the_fermi_level_per_eV_per_atom": 0.41, "mean_states_per_eV_per_atom_in_ranges_from_the_fermi_level": {"−1.5 to 0 eV": 0.27, "−0.3 to 0 eV": 0.29, "0 to 0.3 eV": 0.5, "0 to 1.5 eV": 0.15}, "shares_at_the_fermi_level_percent": {"Ir 5d": 53, "O 2p": 39, "Ba 5d": 4, "In 5p": 1, "the rest": 3}, "states_at_the_fermi_level_per_eV_per_atom_of_its_element": {"Ba 5d": 0.08, "In 5s": 0.002, "In 5p": 0.038, "Ir 5d": 2.19, "O 2p": 0.27}}, "structure": {"cell": {"a": 8.226}, "sites": [["Ba", "8c", 0.25, 0.25, 0.25], ["In", "4a", 0, 0, 0], ["Ir", "4b", 0.5, 0.5, 0.5], ["O", "24e", 0.2601, 0, 0]], "relaxed_in": "r²SCAN", "starting_structure": "a calculated one from the Alexandria database"}, "ground_state": {"method": "r²SCAN", "program": "our DFT code", "energy_above_hull_meV_per_atom": 0, "magnetic_order": "ferromagnetic", "kind_of_order_is_decided_in_this_method": false}, "notes_on_the_results": {"notes": ["Within 1.5 eV of the Fermi level the density of states, per eV and atom and averaged over about 0.1 eV, is highest (0.58) at −0.85 eV. It stays above half of that from −1.18 to −0.58 eV. Unaveraged, it is under 0.002, as in a gap or a very light band, from about +0.47 to +0.77 eV.", "The remaining notes are on the crystal's structure and ground state.", "Learned potentials relaxed some other structures of this formula and put them higher, and DFT didn't calculate them, so one may still be lower.", "The magnetic order is undecided, since the lowest states are too close to rank with confidence.", "The Ir ions lie on a symmetry axis and, by a rough count from the net moment, may have their d level partly filled. Uniform strains that split it led to no clearly lower state, but no run started from a Jahn–Teller distortion that alternates from ion to ion. So r²SCAN could have missed a gap that needs such a distortion, or an order of the orbitals or charges.", "Spin–orbit coupling takes the ground state's density of states at the Fermi level from 0.41 to 0.22 per eV per atom.", "By the formula's charges, its Ir has four 5d electrons, and in an octahedron spin–orbit coupling usually leaves such an ion with no moment (J = 0). So the real crystal may well have no moments on Ir, and no order of them. In our tests K₂OsBr₆ and Ba₂YIrO₆ kept their moments even with the coupling, though both are really non-magnetic (Warzanowski et al., doi:10.1103/PhysRevB.108.125120, 2023; and Hammerath et al., arXiv:1707.06027, 2017)."]}, "run_times": {"this_property": ["Our DFT code, r²SCAN single point with density of states, 2 runs (10 atoms, 8×8×8 k-mesh, 14×14×14 k-mesh for the density of states, spin-polarised): 16 to 18 s each on 16 vCPUs (AMD EPYC).", "Of these, the runs added for the analysis of the shells (methods run: r²SCAN) used 4.8 vCPU-minutes.", "Of these, the runs added for the analysis of the Fermi level (methods run: r²SCAN) used 4.3 vCPU-minutes.", "A calculation may also rest on runs that weren't added for it."]}}